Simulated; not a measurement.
{"material": "amorphous Si₄₅N₃₀C₂₅ at 2.381 g/cm³", "nominal_atomic_percent": {"C": 25.0, "N": 30.0, "Si": 45.0}, "how_its_cells_were_made": "Learned potentials (NEPs) cooled 6 melts of about 100 atoms (starting temperature 3500 to 4100 K) at 7.8 to 36 K/ps, at the stated density. Of several coolings of each, the amorphous one of lowest energy was annealed by the learned potential PET-MAD. The amorphous ones were 1 from NEP89 and 5 from the NEP fitted to PBEsol. VASP, in r²SCAN+rVV10 without spin, then relaxed each glass's atoms at 0 K. Springs hindered gas molecules from forming while it was hot. The density is an input. So fast a quench leaves far more dangling bonds than a real film has, and the composition may really crystallise or unmix.", "cell": "Number 6 of 6. One cell's values scatter about the glass's.", "atoms_in_the_cell": {"C": 25, "N": 30, "Si": 45}, "structure": {"method": "A learned potential's quench, last relaxed in r²SCAN+rVV10 by our DFT code.", "cubic_cell_side_angstrom": 11.144, "positions_angstrom": {"C": [[3.66, 8.75, 10.3], [5.62, 4.06, 8.71], [10.48, 4.58, 10.98], [4.63, 9.27, 7.82], [2.91, 6.51, 8.62], [3.9, 4.18, 6.19], [4.12, 5.44, 11.08], [0.72, 4.91, 11.08], [9.8, 4.0, 1.06], [10.99, 10.94, 8.15], [6.75, 6.96, 10.61], [0.42, 5.2, 8.23], [3.78, 3.05, 1.44], [1.44, 2.2, 6.35], [8.62, 4.31, 8.22], [10.77, 2.61, 8.64], [8.16, 0.41, 3.94], [0.7, 2.38, 3.06], [4.12, 2.5, 11.1], [7.46, 2.13, 10.46], [8.34, 1.39, 7.06], [0.92, 7.53, 10.63], [10.22, 0.73, 0.08], [3.08, 5.31, 3.26], [6.72, 4.44, 1.42]], "N": [[8.52, 6.76, 1.96], [4.23, 1.01, 6.35], [1.46, 1.18, 10.54], [10.83, 0.37, 5.2], [1.97, 10.32, 6.64], [0.1, 5.01, 3.71], [9.49, 8.7, 0.23], [6.09, 1.54, 1.84], [8.44, 10.5, 9.39], [3.38, 2.52, 4.18], [6.98, 4.75, 6.09], [5.65, 0.08, 10.33], [10.07, 3.19, 5.6], [5.93, 7.23, 9.48], [8.85, 9.92, 6.49], [3.4, 0.25, 8.92], [1.32, 1.17, 2.3], [4.97, 6.47, 6.9], [7.73, 7.35, 7.11], [9.28, 8.58, 4.51], [2.67, 3.17, 8.97], [8.48, 4.51, 3.74], [7.78, 10.81, 0.77], [1.02, 9.86, 0.72], [10.86, 8.04, 7.04], [9.73, 5.91, 5.98], [1.68, 6.17, 5.85], [5.68, 3.81, 3.81], [1.34, 4.65, 1.1], [11.09, 7.86, 2.43]], "Si": [[9.62, 7.73, 3.07], [9.19, 10.35, 11.02], [9.14, 8.25, 6.31], [4.18, 6.94, 9.97], [0.78, 0.41, 6.6], [2.61, 2.24, 2.73], [11.13, 8.33, 0.82], [5.94, 5.51, 0.32], [10.19, 4.32, 9.18], [2.01, 8.86, 10.92], [7.69, 0.79, 2.15], [7.15, 3.79, 4.68], [0.78, 0.45, 0.81], [3.26, 5.87, 6.86], [4.52, 10.22, 9.51], [3.08, 4.81, 1.47], [5.48, 4.76, 7.0], [5.69, 1.59, 0.12], [5.6, 3.16, 2.21], [0.13, 2.07, 4.9], [9.44, 2.79, 7.26], [7.31, 0.27, 10.24], [8.34, 4.95, 2.06], [0.14, 6.36, 6.81], [8.21, 5.65, 6.95], [11.14, 1.06, 9.57], [4.12, 3.89, 9.78], [9.89, 4.67, 4.75], [9.35, 10.47, 4.89], [4.05, 4.15, 4.33], [8.21, 7.57, 0.44], [9.09, 10.98, 7.8], [5.93, 7.72, 7.66], [7.2, 3.33, 9.05], [2.92, 1.64, 9.84], [8.97, 2.16, 0.64], [7.77, 1.56, 5.3], [0.85, 9.32, 7.68], [3.6, 10.88, 7.18], [1.31, 6.08, 9.63], [1.64, 5.67, 4.2], [3.27, 2.28, 5.9], [0.17, 3.94, 2.27], [1.22, 3.32, 7.93], [2.93, 8.41, 8.45]]}}, "density": {"method": "It's an input.", "g_per_cm3": 2.38}, "pressure": {"method": "The static pressure at that density, in r²SCAN+rVV10 by our DFT code.", "known_error": "It was within 1.5 GPa of VASP's in 19 films. It depends on the quench, and isn't a prediction of a deposited film's stress.", "gpa": -7.0}, "thermal_conductivity": {"method": "Calculated by the harmonic theory of Allen and Feldman, in r²SCAN+rVV10 without spin, by our plane-wave PAW DFT code. That relaxed the cell's atoms again at its volume, to 0.003 eV/Å, and found its force constants by perturbation theory, at 500 eV and the k-point (¼, ¼, ¼). They were interpolated to 4×4×4 wavevectors. The long-ranged forces of the Born charges are left out in this cell, where the filled and empty levels at that k-point, which may be a defect's, lie within 0.5 eV, and the levels there are smeared by 0.05 eV. A mode's diffusivity sums its couplings to the others by the heat flux, and we gave that sum's delta function a Gaussian's standard deviation of 1.7 meV, which is four spacings of the lower half of the modes. The modes have Bose–Einstein statistics, and the structure is frozen at every temperature. Anharmonicity, the long free paths of sound waves, any electrons' heat and a film's interfaces are left out.", "known_error": "It failed its check, and can read far too low. For 17 films of silicon nitride, silicon and carbon at room temperature, it gave a median 0.7 of the measured value, and 0.4 to 1.0 for eight in ten. It told them apart no better than one constant does. Hydrogenated silicon came out at a third of the measured value, and a bulk diamond-like carbon at under a tenth. Three carbon films read 0.8 to 1.5 at room temperature, and 0.4 to 0.9 at 100 K.", "cautions": ["Some of these results are doubtful; see the notes after them."], "at_300_k_w_per_m_k": 1.06, "along_x_y_and_z_at_300_k_w_per_m_k": [1.13, 0.949, 1.11], "by_temperature_w_per_m_k": {"100 K": 0.412, "150 K": 0.66, "200 K": 0.842, "250 K": 0.972, "300 K": 1.06, "400 K": 1.18, "500 K": 1.25, "600 K": 1.29}, "notes_on_the_results": {"cautions": ["In this cell, halving or doubling the Gaussian changes the value at 100 K by 14%."]}}, "notes_on_the_results": {"remarks": ["The cells that count have small voids, as 3% of their volume lies over 2.5 Å from any atom."]}, "run_times": ["r²SCAN+rVV10 relaxation, perturbation theory and Allen–Feldman sums in our DFT code (100 atoms): 520 s on 16 vCPUs (AMD EPYC)."]}